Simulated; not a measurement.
{"formula": "Sc3GaN", "space_group": "Pm-3m", "property": "dilute substitutional solute", "of": {"solute": "Hf"}, "method": {"name": "r²SCAN supercell, relaxed in a fixed cell and corrected for its strain", "program": "dft", "known_error": "In pure non-magnetic metals, plain r²SCAN missed 22 measured heats of solution by 0.13 eV on average and up to 0.5, 32 changes of volume by 0.6 Å³ and up to 3.8, with transition metals' the worst, and 18 bindings with a vacancy by 0.07 eV and up to 0.2, and all three heats at saturation were 0.3 to 0.7 eV too high; no compound was checked."}, "notes": ["One atom of Hf took the place of one of Sc or Ga or N in a supercell of 50 atoms that repeats every 9.8 Å, and the atoms were relaxed in the fixed cell. Each of three unlike sites was calculated.", "Only the kinds of vacancy beside the solute were calculated, and the host's commonest may be another."], "values": {"replaces": "Sc", "heat_of_solution_from_its_element_eV": -0.03, "chemical_potential_of_the_replaced_atom_for_that_heat_from_its_element_eV": -0.72, "heat_of_solution_at_saturation_eV": 0.42, "change_of_volume_Å3_per_solute_atom": -0.6, "strongest_binding_with_a_neighbouring_vacancy_that_is_not_rare_at_that_chemical_potential_eV": -0.03, "that_vacancy_is_of": "Sc"}, "structure": {"cell": {"a": 4.369}, "sites": [["Sc", "3c", 0, 0.5, 0.5], ["Ga", "1a", 0, 0, 0], ["N", "1b", 0.5, 0.5, 0.5]], "relaxed_in": "r²SCAN", "starting_structure": "a calculated one, made by putting other elements into a structure from the Materials Project or the Crystallography Open Database and relaxing it with the learned potential PET-OMat"}, "ground_state": {"method": "r²SCAN", "program": "dft", "energy_above_hull_meV_per_atom": 0, "magnetic_order": "none"}, "notes_on_the_results": {"notes": ["Its heat of solution on Sc is −0.03 eV, counted from hcp Hf (space group P6_3/mmc). That is for the growth of the host that favours the solute most, with a chemical potential, counted from the element at 0 K, of −0.72 eV for Sc, in equilibrium with solid ScGa from the Materials Project and solid ScN from the Materials Project. The heat would be 2.02 eV on Ga and 6.06 eV on N, in the growth that favours each. So those differences needn't be site preferences. The Hf prefers the site of Sc to that of Ga by 3.44 eV where the host is grown poorest in Sc, the site of Sc to that of Ga by 1.33 eV where it is poorest in Ga, and the site of Sc to that of Ga by 1.74 eV where it is poorest in N. At saturation the heat on Sc is 0.42 eV, with chemical potentials, counted from the elements at 0 K, of 0.00 eV for Hf and −0.26 eV for Sc, in equilibrium with solid Hf₃GaN (structure by analogy). That heat depends on how stable solid Hf₃GaN really is, for which only a predicted structure was used. The higher the heat at saturation, the less dissolves.", "With the Hf on Sc, relaxing moves the nearest atoms: 2 N by 0.01 Å outwards. The Hf stays on the site, and as nearest neighbours has 2 N at 2.20 Å. By the cell's stress and the host's bulk modulus, each atom of Hf would shrink the crystal by 0.6 Å³, or 3% of a mean atom's volume. This state has no moments, and no run started with one on the solute.", "On Ga the Hf would change the volume by +14.8 Å³, and has 12 Sc at 3.09 Å. On N it would change the volume by +25.0 Å³, ends 2.09 Å off the site, and has 3 Sc at 2.43 to 2.77 Å and 2 Ga at 2.54 to 2.87 Å.", "Its binding energy with a vacancy of Sc at 3.09 Å is −0.03 eV, which is too little to tell from none. There the Hf, which is on Sc, moves 0.15 Å towards the empty site. With other neighbours it is 0.16 eV for N at 2.18 Å. Each is counted from the solute and the vacancy in cells of their own, with every cell corrected for its strain. A lone vacancy takes 1.27 eV on Sc and 1.81 eV on N, in the growth for which the heat of solution is given. A kind that takes over 0.3 eV more than the cheapest is rare, and its binding doesn't count.", "No site between the atoms was calculated. Each cell was relaxed again after the Hf, or a lone vacancy's neighbour, had been pushed 0.3 Å off its place, so that no symmetry could hold it. That lowered the cell's energy by 3.81 eV for the lone Hf on N, and the results above are for that form. A lower form may still have been missed. Zero-point motion and the entropy of vibrations are left out."]}, "run_times": {"this_property": ["Choice of a supercell: 3 s on 16 vCPUs (AMD EPYC).", "r²SCAN single point, 3 runs (5 atoms, 1,800 k-points): 73 to 77 s each on 4 vCPUs (Intel Xeon), summing to 3.8 min.", "r²SCAN single point, 16 runs: from 46 s (49 atoms, 3×3×3 k-mesh, spin-polarised) to 19 min (49 atoms, 180 k-points, spin-polarised) on 16 vCPUs, summing to 78 min.", "r²SCAN relaxation in a fixed cell, 25 runs (3×3×3 k-mesh): from 34 s (50 atoms, 3 steps) to 18 min (50 atoms, spin-polarised, 21 steps) on 16 vCPUs, summing to 72 min.", "Together these used 40 vCPU-hours.", "Its runs, timed or not, include those on the perfect crystal, but not any shared ones behind its elements' energies and its competing phases."]}}